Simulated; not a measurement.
{"formula": "ZnBe3Se4", "space_group": "P-43m", "property": "point defect", "of": {"defect": "Ce on Zn's site"}, "method": {"name": "HSE06 supercell at one k-point, with the atoms held where r²SCAN left them after a search in PBEsol, and corrected for its size", "program": "VASP 6.6.1, with our DFT code for the band gap and the permittivities, and pydefect 0.10.1 for the correction", "known_error": "Levels of a 4f shell weren't checked against measurement, but in r²SCAN Eu's lay 1.1 and 2.9 eV nearer the valence band, in two crystals, than an empirical model of spectra puts them."}, "notes": ["Each charge's spin was chosen at a k-point that splits degenerate levels, and in PBEsol unless another came close there, so a higher one may be the true one. Only the nearest neighbours are listed, so longer bonds may be left out.", "The remaining notes are on the crystal's structure and ground state.", "The gap in r²SCAN is typically 20 to 30% too narrow, by our tests."], "caution": "Some of these results are doubtful; see the notes after them.", "values": {"host_band_gap_eV": 3.56, "stable_charges": [1, 0, -1, -3], "transition_levels": [{"charges": "+1/0", "above_valence_band_eV": 3.15, "below_conduction_band_eV": 0.41}, {"charges": "0/-1", "above_valence_band_eV": 3.49, "below_conduction_band_eV": 0.07}, {"charges": "-1/-3", "above_valence_band_eV": 3.5, "below_conduction_band_eV": 0.06}]}, "structure": {"cell": {"a": 5.293}, "sites": [["Zn", "1a", 0, 0, 0], ["Be", "3c", 0, 0.5, 0.5], ["Se", "4e", 0.2618, 0.2618, 0.2618]], "relaxed_in": "r²SCAN", "starting_structure": "a calculated one, made by putting other elements into a structure from the Materials Project or the Crystallography Open Database and relaxing it with the learned potential PET-OMat"}, "ground_state": {"method": "r²SCAN", "program": "our DFT code", "energy_above_hull_meV_per_atom": 25, "magnetic_order": "none"}, "notes_on_the_results": {"notes": ["Charges from +2 to −4 were calculated, in a supercell of 64 atoms whose images lie 10.6 Å apart. There, at one mean-value k-point, away from Γ, VASP relaxed 39 defect structures with PBEsol, and then, with r²SCAN, the best at each charge that the defect held. A relaxation stops, often at its first step in the second functional, once it is predicted to gain under 4 meV more in the first or 8 meV in the second, and that gain is counted. One that runs out of steps may have up to 50 meV left. The size correction (after Kumagai and Oba) uses a static permittivity of 8.1.", "VASP then ran HSE06 on six of the defect's structures and on the perfect cell, with the atoms held. Those are the states that were stable in r²SCAN or might become so, with any other spin that lay lowest in PBEsol but that neither of the two could hold, and the hybrid hasn't tested any other charge. The valence-band top is the perfect cell's highest level, moved by r²SCAN's step from its k-point to the true top, and the gap of 3.6 eV is HSE06's by our DFT code.", "As the Fermi level rises through the gap, the defect's charge goes from +1 to 0, then −1, then −3. (+1/0) lies 3.15 eV above the valence-band top and 0.41 eV below the conduction-band bottom. (0/−1) lies 3.49 eV above the valence-band top and 0.07 eV below the conduction-band bottom. (−1/−3) lies 3.50 eV above the valence-band top and 0.06 eV below the conduction-band bottom. It takes more than one electron at once (negative U), and there the charge −2 lies 0.25 eV higher.", "Counting from the valence-band top, the study from r²SCAN's energies, in the same gap, has (+2/+1) at 0.40 eV; (+1/0) at 2.85 eV; (0/−1) at 3.51 eV.", "At a charge of +1, with one unpaired electron and 98% of the atoms' spin on one Ce, it has 4 Se at 2.67 to 3.08 Å and 3 Be at 3.17 Å, where Zn had 4 Se at 2.40 Å, and lies 1.0 Å off the site. At a charge of 0, with two unpaired electrons and 86% of the atoms' spin on one Ce, it has 6 Se at 2.73 to 3.26 Å and 3 Be at 2.84 to 2.92 Å, where Zn had 4 Se at 2.40 Å (of which 1 Se is now 3.42 Å away), and lies 1.3 Å off the site. At a charge of −1, with three unpaired electrons and 76% of the atoms' spin on one Ce, it has 3 Be at 2.74 Å and 6 Se at 2.76 to 3.13 Å, where Zn had 4 Se at 2.40 Å (of which 1 Se is now 3.65 Å away), and lies 1.5 Å off the site. At a charge of −3, with one unpaired electron and 97% of the atoms' spin on one Ce, it has 6 Se at 2.66 to 3.09 Å and 3 Be at 2.96 to 3.12 Å, where Zn had 4 Se at 2.40 Å (of which 1 Se is now 4.17 Å away), and lies 1.9 Å off the site, and 4 Be atoms have moved 0.9 to 1.2 Å off their sites.", "Where Ce has a partly filled d or f shell, its levels are less sure, since its structures and spins come from semilocal functionals, and a hybrid too can misplace such a shell. Spin–orbit coupling is left out, though it is strong in the f shell of Ce. That near the conduction-band bottom, and at so high a charge, (−1/−3) may not lie in the gap at all, given the error of the correction for the cell's size.", "In r²SCAN another spin lay about as low at a charge of −1. The hybrid may not have been run with that spin, so such a charge may be more stable than it seems here.", "HSE06 often makes so wide a gap too narrow, by a few tenths of an eV or, in the widest, by over 2 eV, so levels may lie further from one edge or both than is given, and one just inside the true gap may be missed."]}, "run_times": {"this_property": ["Our DFT code, r²SCAN single point (8 atoms, 54 k-points): 6 s on 4 vCPUs (AMD EPYC).", "Our DFT code, HSE06 single point (8 atoms, 32 k-points): 10 s on 16 vCPUs (AMD EPYC).", "Our DFT code, r²SCAN single point with band energies (8 atoms, 128 k-points, bands at 4 k-points): 9 s on 4 vCPUs (AMD EPYC).", "Our DFT code, r²SCAN DFPT Γ-point phonons, permittivity and Born charges with their ground state (8 atoms, 54 k-points, further k-points of its own for the field's response): 44 s on 4 vCPUs (AMD EPYC).", "pydefect, finite-size charge corrections, 45 runs: 2 to 4 s each on 4 vCPUs, summing to 2.0 min.", "Its runs, timed or not, include those on the perfect crystal, and the semilocal search for the defect's structures."]}}